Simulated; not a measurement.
{"formula": "BaIn3Ga", "space_group": "Cmcm", "property": "relaxed structure and formation energy", "method": {"name": "r²SCAN", "program": "dft", "known_error": "On alloys and other crystals with few anions or none in our tests, it missed measured formation enthalpies by 0.05 eV per atom and volumes by 1.5% on average. Its competing phases and elements may have used any of our builds. Put on one zero, their energies agreed within 0.13 meV per atom in nine of ten, but about one magnetic run in fifty ended in another state."}, "notes": ["A learned potential took the relaxation's first steps, and DFT finished it. No distortion of lower symmetry was looked for, except any that an order of spins or orbitals brings, so the crystal may be unstable against one.", "The hull is built from a list of measured and predicted phases of these elements, in the same method. Most of those were relaxed by a learned potential and then loosely by DFT, which in a few left the potential's cell as it was.", "The states at the Fermi level are averaged over about 0.1 eV.", "A label such as In1 counts that element's sites, in the structure's order.", "The formation energy is relative to bcc Ba, tetragonal In and α-Ga."], "structure": {"cell": {"a": 6.943, "b": 11.676, "c": 6.934}, "sites": [["Ba", "4c", 0, 0.2448, 0.25], ["In", "4c", 0, 0.8623, 0.25], ["In", "8e", 0.2629, 0, 0], ["Ga", "4c", 0, 0.6316, 0.25]], "relaxed_in": "r²SCAN", "before_relaxation": {"source": "a guess, made by putting other elements into another crystal's structure, and relaxing or resizing it with learned potentials", "space_group": "Cmcm", "cell": {"a": 6.963, "b": 11.575, "c": 6.939}, "sites": [["Ba", "4c", 0, 0.2464, 0.25], ["In", "4c", 0, 0.8629, 0.25], ["In", "8e", 0.2618, 0, 0], ["Ga", "4c", 0, 0.631, 0.25]]}}, "values": {"formation_energy_eV_per_atom": -0.506, "energy_above_hull_meV_per_atom": 6, "cohesive_energy_eV_per_atom": 2.92, "band_gap_eV": 0.0, "states_at_fermi_level_per_eV_per_atom": 0.18, "unenhanced_sommerfeld_coefficient_mJ_per_K2_per_mol_of_atoms": 0.42, "density_g_per_cm3": 6.52, "volume_Å3_per_atom": 28.11, "magnetic_order": "none", "dimensions_of_bonding": 3, "is_polar": false, "nearest_neighbours_Å": {"In–Ga": 2.69, "Ba–In": 3.69}, "neighbours": {"Ba": "12 In at 3.69 to 3.82 Å and 4 Ga (2 at 3.71 and 2 at 3.76 Å)", "In1": "1 Ga at 2.69 Å, 4 In at 2.99 Å and 4 Ba (2 at 3.69 and 2 at 3.73 Å)", "In2": "2 Ga at 2.84 Å, 6 In at 2.99 to 3.65 Å and 4 Ba (2 at 3.81 and 2 at 3.82 Å) [distorted cuboctahedron]", "Ga": "5 In (1 at 2.69 and 4 at 2.84 Å) and 4 Ba (2 at 3.71 and 2 at 3.76 Å)"}, "lowest_mixture_of_other_formulas": [{"formula": "BaIn4", "space_group": "I4/mmm", "share_of_atoms": 0.75, "formation_energy_eV_per_atom": -0.513, "structure_is_from": "the Materials Project"}, {"formula": "BaGa4", "space_group": "I4/mmm", "share_of_atoms": 0.25, "formation_energy_eV_per_atom": -0.509, "structure_is_from": "the Materials Project"}], "energy_above_that_mixture_meV_per_atom": 6}, "notes_on_the_results": {"notes": ["Another structure of this formula, one from Alexandria in space group I4mm, lies 3 meV per atom above the crystal, which counts as a tie, and has nearly the same volume.", "The relaxed crystal is itself among the listed phases, one built by analogy with a form of BaCd₃Ga.", "No moments survive from a start with parallel spins.", "Its electrons could fill whole bands, but these overlap the next by at least 0.96 eV."]}, "run_times": {"relaxation_and_ground_state": ["The learned potential PET-MAD, first guess at the structure, which DFT may not use (10 atoms): 11 s on 4 vCPUs (AMD EPYC).", "r²SCAN single point, 4 runs (10 atoms): from 9 s (5×5×5 k-mesh, light settings) to 17 s (300 k-points) on 4 vCPUs (AMD EPYC), summing to 53 s.", "r²SCAN relaxation, 2 runs (10 atoms): 11 s (128 k-points, 6 steps) and 13 s (300 k-points, 4 steps) on 16 vCPUs (AMD EPYC).", "r²SCAN single point with band energies (10 atoms, 180 k-points, bands at 154 k-points): 13 s on 16 vCPUs (AMD EPYC).", "Together these used 14 vCPU-minutes."]}}